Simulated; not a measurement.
{"formula": "Cu3PSe2S2", "space_group": "Pmn2_1", "property": "relaxed structure and formation energy", "method": {"name": "r²SCAN", "program": "dft", "known_error": "On compounds other than oxides and halides in our tests, it missed measured formation enthalpies by 0.06 eV per atom and volumes by 1.6% on average. Its competing phases and elements may have used any of our builds. Put on one zero, their energies agreed within 0.13 meV per atom in nine of ten, but about one magnetic run in fifty ended in another state."}, "notes": ["A learned potential took the relaxation's first steps, and DFT finished it. No distortion of lower symmetry was looked for, except any that an order of spins or orbitals brings, so the crystal may be unstable against one.", "The hull is built from a list of measured and predicted phases of these elements, in the same method. Most of those were relaxed by a learned potential and then loosely by DFT, which in a few left the potential's cell as it was.", "In our tests the cohesive energies of 22 transition metals missed by 0.4 eV per atom on average, and a compound carries its elements' errors in proportion.", "A label such as Cu1 counts that element's sites, in the structure's order.", "Our list of phases has no other structure of this formula, so none was compared.", "The relaxed crystal is itself among the listed phases, one from the Materials Project.", "r²SCAN puts Cu's and Ag's filled d levels too high, so such a compound's gap is typically 0.6 to 1.1 eV too narrow, and can close."], "structure": {"cell": {"a": 7.371, "b": 6.509, "c": 6.238}, "sites": [["Cu", "2a", 0, 0.1721, 0], ["Cu", "4b", 0.2476, 0.3406, 0.4621], ["P", "2a", 0, 0.8188, 0.492], ["Se", "2a", 0, 0.1435, 0.6127], ["Se", "2a", 0, 0.8241, 0.1311], ["S", "4b", 0.2348, 0.6623, 0.6016]], "relaxed_in": "r²SCAN", "before_relaxation": {"source": "a calculated one from the Materials Project", "space_group": "Pmn2_1", "cell": {"a": 7.418, "b": 6.557, "c": 6.286}, "sites": [["Cu", "2a", 0, 0.1668, 0], ["Cu", "4b", 0.2457, 0.3406, 0.46], ["P", "2a", 0, 0.8166, 0.4926], ["Se", "2a", 0, 0.1422, 0.6125], ["Se", "2a", 0, 0.8198, 0.131], ["S", "4b", 0.2357, 0.6616, 0.6006]]}}, "values": {"formation_energy_eV_per_atom": -0.271, "energy_above_hull_meV_per_atom": 19, "cohesive_energy_eV_per_atom": 3.52, "band_gap_eV": 0.81, "gap_is_direct": true, "least_direct_gap_eV": 0.81, "density_g_per_cm3": 4.92, "volume_Å3_per_atom": 18.7, "magnetic_order": "none", "dimensions_of_bonding": 3, "is_polar": true, "nearest_neighbours_Å": {"P–S": 2.12, "P–Se": 2.24, "Cu–S": 2.25}, "neighbours": {"Cu1": "2 S at 2.32 Å and 2 Se at 2.41 and 2.42 Å [CuS₂Se₂ tetrahedron, angles 105 to 115°]", "Cu2": "2 S at 2.25 and 2.27 Å and 2 Se at 2.39 and 2.42 Å [CuS₂Se₂ tetrahedron, angles 100 to 115°]", "P": "2 S at 2.12 Å and 2 Se at 2.24 and 2.25 Å", "Se1": "1 P at 2.24 Å and 3 Cu at 2.42 Å", "Se2": "1 P at 2.25 Å and 3 Cu (2 at 2.39 and 1 at 2.41 Å)", "S": "1 P at 2.12 Å and 3 Cu (1 at 2.25, 1 at 2.27 and 1 at 2.32 Å)"}, "shortest_distances_of_other_pairs_Å": {"Cu–Cu": 3.58}, "lowest_mixture_of_other_formulas": [{"formula": "Cu3PSe3S", "space_group": "Pmn2_1", "share_of_atoms": 0.667, "formation_energy_eV_per_atom": -0.249, "structure_is_from": "our own calculations"}, {"formula": "Cu3PS4", "space_group": "Pmn2_1", "share_of_atoms": 0.333, "formation_energy_eV_per_atom": -0.372, "structure_is_from": "the Materials Project"}], "energy_above_that_mixture_meV_per_atom": 19}, "notes_on_the_results": {"notes": ["Through its 2 Se and 2 S, each Cu shares corners with 8 Cu (Cu–S/Se–Cu 98 to 112°) and 4 P. Through its 2 Se and 2 S, P shares corners with 12 Cu.", "The formation energy is relative to fcc Cu, black P (measured enthalpies usually start from red P or else from white P, which lies higher), trigonal Se and orthorhombic S₈.", "No moments survive from a start with parallel spins.", "The band gap is direct, at Γ."]}, "run_times": {"relaxation_and_ground_state": ["The learned potential PET-MAD, first guess at the structure, which DFT may not use (16 atoms): 12 s on 4 vCPUs (AMD EPYC).", "r²SCAN single point, 2 runs (16 atoms): 33 s (36 k-points, spin-polarised) and 33 s (128 k-points) on 4 vCPUs (AMD EPYC).", "r²SCAN relaxation (16 atoms, 72 k-points, 5 steps): 16 s on 16 vCPUs (AMD EPYC).", "r²SCAN single point with band energies (16 atoms, 96 k-points, bands at 95 k-points): 26 s on 16 vCPUs (AMD EPYC).", "r²SCAN single point with band energies (16 atoms, 96 k-points, bands at 8 k-points): 28 s on 4 vCPUs (AMD EPYC).", "Together these used 18 vCPU-minutes."]}}